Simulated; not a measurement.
{"material": "amorphous SiO₂/largely crystalline HfO₂ with an oxide layer of 75% V and 25% Ca", "family": "dipole layers between amorphous silica and largely crystalline hafnia", "design": {"dopant": "Ca", "codopant": "V", "share": 75}, "added_cations_1e14_per_cm2": {"Ca": 1.81, "V": 5.44}, "method": "Learned potentials made this structure. NEP89 quenched the two films, and PET-MAD relaxed them, and then, with every mass set to 25 u, melted the middle of the stack at 5000 K, held it at 3200 K for 4.5 ps, cooled it to 1400 K in 9 ps and then to 100 K, and relaxed it. r²SCAN at 500 eV (PAW, Γ point, dipole correction) then relaxed it for up to 12 steps, towards 0.12 eV/Å. Atoms tagged 0 stayed where the potentials put them, and those tagged 2 moved as one body. The undoped stacks' and crystalline oxides' values were calculated beforehand in the DFT code, with the same PAW files. A threshold shift is the vacuum step of a blank, which is the same stack with a layer of HfO₂, less this stack's.", "check_against_measurements": "This method missed its check: for six elements, differences between mean shifts were 0.32 V off, where 0.25 was allowed and predicting no change gives 0.44. That supports a large change's direction, and not its size. The other quantities are unchecked. No measured shift was compared for Ca. No measured shift was compared for V.", "limits": "There is no silicon channel, gate metal or fixed charge, and the layer was put at the interface by hand. The potentials have no explicit long-range electrostatics. PET-MAD's energies favour large dipoles more than r²SCAN's do, so it probably exaggerates differences between layers. The slab's free faces can set its gap. The melt's height is fixed by an assumed volume for each oxide, which the added thickness mostly repeats.", "note": "This is one small glass. Its step scatters from glass to glass by 0.6 to 1.2 V, depending on the layer, so only the mean of many is a prediction. A state's shares are as the DFT code divides it among the atoms, and another division would give other shares.", "zero_of_the_shifts": "The blank only adds HfO₂ to HfO₂, which should shift nothing, yet its vacuum step lies 0.26 ± 0.05 V from that of the stack with no layer, for an unknown cause. So the zero of these shifts is unsure by about that much, and those from the blank were mostly more negative than the measured ones.", "threshold_shift_of_all_cells_V": {"mean": -0.392, "standard_error": 0.072, "cells": 125, "mean_from_the_stack_with_no_layer": -0.116}, "r2SCAN": {"vacuum_step_hafnia_less_silica_eV": -1.6, "slab_gap_eV": 1.956, "highest_filled_state_shares": {"O": 0.93, "Si": 0.05, "Hf": 0.0, "Ca": 0.01, "V": 0.0}, "lowest_empty_state_shares": {"O": 0.24, "Si": 0.0, "Hf": 0.03, "Ca": 0.0, "V": 0.72}, "threshold_shift_V": -0.786, "largest_force_left_eV_per_angstrom": 0.119, "dopants": {"Ca": {"effective_coordination_number": 4.81, "oxygen_bond_angstrom": 2.342, "share_of_its_oxygens_on_Si": 0.3, "share_of_its_oxygens_on_Hf": 0.5}, "V": {"effective_coordination_number": 3.83, "oxygen_bond_angstrom": 1.719, "share_of_its_oxygens_on_Si": 0.29, "share_of_its_oxygens_on_Hf": 0.54}}, "Si_O_Si_bridges": 43, "oxygens_on_one_Si": 10, "O_O_bonds": 0}, "structure_from_the_learned_potentials": {"cell_angstrom": [10.5, 10.5, 30.0], "elements": "O Si Si Si O O O Si O O O Si Si O Si O Si Si Si O Si O O Si O O O Si Si O O O O O Si O O Si O O Si O O O O Si O O Si O O O O Si O Si O O O Si Si O O Si O O O O O O O O Hf O O Hf O O O O Hf O O Hf Hf O Hf O O O Hf O Hf O O O O O Hf O Hf O O O Hf O O Hf O O Hf Hf O O Hf O O O O Hf Hf O O O O Hf O Hf O O Hf O O O Hf O O O Hf O Hf O O Hf Ca O O O Ca V V O O O V O O O O O V O V V O O O O O", "tags": "1110001111100100011011100101100111000101100000110010101100000111001000012121221112122112221111122121211122121111212222112211112222121122222211211111111111111111111111111", "positions_angstrom": [[4.214, 3.016, 12.472], [4.264, 4.333, 11.556], [6.582, 7.149, 9.368], [1.159, 3.825, 6.15], [6.919, 7.622, 6.165], [6.469, 1.469, 6.387], [10.179, 4.12, 10.089], [9.005, 3.498, 11.052], [1.97, 9.233, 13.411], [7.69, 0.584, 11.308], [1.002, 6.898, 12.193], [8.874, 3.632, 6.475], [10.361, 4.846, 8.65], [3.198, 1.198, 10.89], [3.841, 4.795, 5.954], [1.033, 4.197, 7.736], [7.846, 0.888, 7.064], [7.176, 1.383, 9.985], [4.311, 0.374, 10.002], [4.77, 3.497, 5.554], [7.179, 5.607, 11.719], [10.062, 0.782, 10.397], [9.778, 10.378, 12.992], [8.081, 8.376, 7.049], [1.217, 0.791, 8.386], [8.429, 4.656, 12.014], [1.856, 8.238, 7.567], [4.907, 8.504, 11.752], [0.589, 10.397, 9.595], [8.982, 2.022, 6.769], [10.392, 9.069, 9.019], [5.556, 1.396, 9.735], [5.736, 7.607, 10.683], [5.746, 4.891, 11.676], [2.26, 1.358, 7.284], [3.602, 4.779, 7.553], [3.718, 9.927, 8.777], [9.252, 0.8, 11.837], [2.317, 4.683, 5.361], [7.79, 2.891, 10.127], [3.404, 1.622, 12.463], [7.567, 8.204, 8.609], [1.594, 2.268, 6.135], [10.159, 4.002, 5.524], [4.715, 6.122, 5.632], [6.066, 3.047, 6.438], [3.159, 5.364, 12.104], [5.012, 9.929, 11.071], [0.318, 7.854, 8.043], [0.245, 6.421, 8.816], [1.53, 9.664, 10.729], [8.157, 9.908, 6.508], [1.991, 1.909, 13.238], [4.162, 3.597, 8.495], [9.461, 2.402, 12.143], [1.898, 5.791, 13.019], [7.372, 3.883, 5.913], [3.384, 2.216, 8.096], [7.768, 0.681, 8.65], [3.17, 9.232, 7.401], [5.41, 7.195, 6.642], [3.948, 4.005, 10.014], [7.522, 6.098, 10.183], [1.539, 3.098, 14.303], [5.585, 6.609, 8.157], [2.811, 0.039, 6.507], [3.37, 7.943, 11.533], [9.612, 7.793, 6.922], [8.996, 4.578, 7.798], [4.389, 8.449, 6.71], [5.712, 3.369, 8.009], [2.371, 6.573, 14.354], [4.205, 0.002, 24.21], [7.03, 7.438, 15.769], [5.677, 0.003, 22.825], [3.174, 10.365, 20.552], [2.912, 8.76, 24.582], [8.197, 7.001, 22.631], [7.072, 0.783, 18.674], [3.144, 0.134, 15.702], [0.289, 1.804, 19.354], [8.2, 3.502, 22.632], [7.509, 8.802, 20.858], [4.205, 3.503, 24.213], [6.789, 5.255, 23.117], [4.908, 6.625, 19.37], [8.698, 6.888, 17.064], [5.672, 7.004, 22.823], [0.106, 1.752, 24.633], [0.105, 8.754, 24.636], [4.151, 4.235, 16.502], [4.448, 4.771, 21.024], [8.216, 3.421, 20.448], [4.83, 2.251, 17.094], [9.661, 8.556, 17.202], [2.952, 0.004, 22.624], [5.353, 8.751, 24.638], [1.796, 8.8, 20.964], [9.457, 3.502, 24.213], [6.633, 3.6, 18.942], [1.538, 5.257, 23.111], [0.31, 2.464, 15.074], [3.778, 1.584, 19.517], [6.934, 5.233, 20.896], [1.542, 1.754, 23.11], [0.421, 7.006, 22.82], [5.166, 8.598, 13.321], [6.792, 1.753, 23.118], [1.732, 1.722, 20.954], [9.444, 1.804, 20.911], [3.073, 0.957, 17.471], [8.241, 6.929, 20.451], [5.677, 3.504, 22.826], [1.939, 5.335, 20.967], [1.541, 8.755, 23.109], [0.426, 0.004, 22.819], [0.103, 5.254, 24.636], [5.35, 5.254, 24.639], [10.018, 10.348, 19.367], [0.534, 5.518, 19.361], [9.455, 7.003, 24.213], [8.203, 10.497, 22.632], [6.956, 1.77, 21.042], [1.895, 7.06, 19.005], [10.001, 7.445, 19.681], [8.167, 0.209, 20.46], [2.95, 3.505, 22.629], [9.46, 0.0, 24.212], [8.163, 5.255, 24.586], [8.166, 1.755, 24.588], [0.641, 8.739, 18.55], [2.91, 5.259, 24.582], [1.233, 1.511, 17.536], [2.439, 9.941, 18.673], [6.79, 8.753, 23.116], [2.945, 7.012, 22.627], [0.424, 3.505, 22.82], [2.913, 1.756, 24.581], [4.202, 7.005, 24.211], [5.353, 1.753, 24.639], [3.178, 7.229, 20.547], [9.321, 3.008, 18.733], [8.163, 8.752, 24.589], [2.968, 3.379, 20.373], [9.525, 3.548, 16.502], [1.415, 3.637, 19.153], [5.595, 5.052, 15.398], [8.345, 5.36, 15.487], [0.672, 0.2, 14.65], [5.392, 5.073, 19.691], [2.786, 7.318, 15.895], [7.102, 6.475, 13.124], [2.787, 3.446, 15.345], [4.134, 4.215, 18.647], [1.81, 8.488, 11.979], [5.812, 10.356, 15.391], [4.368, 8.86, 20.634], [4.228, 0.578, 13.346], [10.172, 5.578, 17.518], [7.493, 2.45, 16.595], [6.5, 2.156, 17.839], [1.131, 4.453, 13.489], [4.533, 9.865, 14.632], [6.935, 6.071, 14.852], [3.21, 5.95, 16.853], [9.462, 5.106, 20.561], [7.564, 6.608, 18.606], [4.14, 8.255, 15.66], [1.603, 8.284, 16.597]]}, "structure_after_r2SCAN": {"cell_angstrom": [10.5, 10.5, 30.0], "elements": "O Si Si Si O O O Si O O O Si Si O Si O Si Si Si O Si O O Si O O O Si Si O O O O O Si O O Si O O Si O O O O Si O O Si O O O O Si O Si O O O Si Si O O Si O O O O O O O O Hf O O Hf O O O O Hf O O Hf Hf O Hf O O O Hf O Hf O O O O O Hf O Hf O O O Hf O O Hf O O Hf Hf O O Hf O O O O Hf Hf O O O O Hf O Hf O O Hf O O O Hf O O O Hf O Hf O O Hf Ca O O O Ca V V O O O V O O O O O V O V V O O O O O", "tags": "1110001111100100011011100101100111000101100000110010101100000111001000012121221112122112221111122121211122121111212222112211112222121122222211211111111111111111111111111", "positions_angstrom": [[4.188, 2.975, 12.469], [4.3, 4.28, 11.542], [6.609, 7.111, 9.334], [1.159, 3.825, 6.15], [6.919, 7.622, 6.165], [6.469, 1.469, 6.387], [10.223, 4.107, 10.085], [9.054, 3.48, 11.043], [1.953, 9.098, 13.322], [7.684, 0.603, 11.319], [1.032, 6.817, 11.962], [8.874, 3.632, 6.475], [10.361, 4.846, 8.65], [3.246, 1.142, 10.844], [3.841, 4.795, 5.954], [1.033, 4.197, 7.736], [7.846, 0.888, 7.064], [7.197, 1.395, 9.985], [4.374, 0.354, 9.967], [4.77, 3.497, 5.554], [7.206, 5.55, 11.613], [10.031, 0.778, 10.369], [9.783, 10.326, 12.947], [8.081, 8.376, 7.049], [1.217, 0.791, 8.386], [8.47, 4.649, 11.994], [1.856, 8.238, 7.567], [4.921, 8.458, 11.653], [0.575, 10.407, 9.579], [8.982, 2.022, 6.769], [10.392, 9.069, 9.019], [5.579, 1.423, 9.733], [5.76, 7.499, 10.662], [5.819, 4.746, 11.618], [2.26, 1.358, 7.284], [3.602, 4.779, 7.553], [3.718, 9.927, 8.777], [9.254, 0.779, 11.825], [2.317, 4.683, 5.361], [7.835, 2.893, 10.114], [3.422, 1.556, 12.409], [7.567, 8.204, 8.609], [1.594, 2.268, 6.135], [10.159, 4.002, 5.524], [4.715, 6.122, 5.632], [6.066, 3.047, 6.438], [3.269, 5.379, 12.11], [5.13, 9.869, 10.964], [0.318, 7.854, 8.043], [0.245, 6.421, 8.816], [1.533, 9.712, 10.712], [8.157, 9.908, 6.508], [1.97, 1.766, 13.114], [4.162, 3.597, 8.495], [9.499, 2.379, 12.13], [1.861, 5.7, 12.83], [7.372, 3.883, 5.913], [3.384, 2.216, 8.096], [7.768, 0.681, 8.65], [3.17, 9.232, 7.401], [5.41, 7.195, 6.642], [3.916, 3.982, 10.012], [7.557, 6.027, 10.085], [1.432, 3.0, 14.066], [5.585, 6.609, 8.157], [2.811, 0.039, 6.507], [3.374, 7.963, 11.383], [9.612, 7.793, 6.922], [8.996, 4.578, 7.798], [4.389, 8.449, 6.71], [5.712, 3.369, 8.009], [2.139, 6.446, 14.238], [4.037, -0.076, 23.823], [6.932, 7.502, 15.542], [5.51, -0.074, 22.438], [3.096, 10.249, 20.211], [2.745, 8.682, 24.195], [8.03, 6.924, 22.244], [7.008, 0.724, 18.264], [3.087, 0.013, 15.486], [0.135, 1.749, 18.993], [8.033, 3.425, 22.245], [7.36, 8.73, 20.469], [4.037, 3.425, 23.826], [6.621, 5.178, 22.73], [4.793, 6.559, 18.886], [8.613, 6.901, 16.756], [5.504, 6.926, 22.436], [-0.062, 1.674, 24.246], [-0.062, 8.676, 24.248], [4.04, 4.18, 16.211], [4.229, 4.902, 20.676], [8.06, 3.348, 20.06], [4.705, 2.187, 16.766], [9.585, 8.567, 16.888], [2.784, -0.074, 22.237], [5.185, 8.674, 24.251], [1.667, 8.71, 20.575], [9.289, 3.425, 23.826], [6.477, 3.524, 18.576], [1.371, 5.179, 22.724], [0.198, 2.398, 14.844], [3.686, 1.496, 19.213], [6.761, 5.165, 20.523], [1.374, 1.677, 22.723], [0.253, 6.928, 22.433], [5.162, 8.526, 13.226], [6.624, 1.675, 22.731], [1.586, 1.663, 20.569], [9.287, 1.752, 20.532], [2.969, 0.89, 17.216], [8.104, 6.858, 20.078], [5.509, 3.426, 22.439], [1.74, 5.221, 20.6], [1.374, 8.678, 22.722], [0.258, -0.073, 22.432], [-0.064, 5.176, 24.249], [5.183, 5.176, 24.252], [9.901, 10.279, 19.068], [0.379, 5.428, 18.983], [9.287, 6.926, 23.826], [8.035, 10.419, 22.245], [6.8, 1.685, 20.654], [1.762, 6.958, 18.672], [9.862, 7.361, 19.311], [8.023, 0.128, 20.066], [2.782, 3.428, 22.242], [9.292, -0.077, 23.825], [7.996, 5.178, 24.199], [7.998, 1.678, 24.2], [0.552, 8.694, 18.266], [2.742, 5.181, 24.195], [1.087, 1.284, 17.211], [2.415, 9.814, 18.345], [6.623, 8.676, 22.729], [2.778, 6.935, 22.24], [0.257, 3.428, 22.433], [2.746, 1.678, 24.194], [4.034, 6.927, 23.824], [5.186, 1.675, 24.252], [3.071, 7.092, 20.177], [9.186, 2.972, 18.35], [7.996, 8.675, 24.202], [2.818, 3.326, 20.025], [9.346, 3.558, 16.118], [1.306, 3.546, 18.746], [5.442, 5.099, 15.128], [8.184, 5.391, 15.212], [0.623, 0.058, 14.664], [5.242, 5.038, 19.336], [2.658, 7.228, 15.713], [7.067, 6.526, 12.926], [2.65, 3.392, 15.123], [3.999, 4.105, 18.354], [1.801, 8.44, 11.854], [5.761, 10.24, 15.356], [4.254, 8.715, 20.322], [4.278, 0.503, 13.249], [10.06, 5.54, 17.135], [7.325, 2.482, 16.198], [6.382, 2.096, 17.455], [1.092, 4.316, 13.149], [4.514, 9.763, 14.522], [6.78, 6.141, 14.622], [3.069, 5.852, 16.654], [9.296, 5.031, 20.185], [7.436, 6.529, 18.248], [4.04, 8.113, 15.446], [1.5, 8.276, 16.34]]}, "run_times": ["melt and quench of 2 cells with the learned potential PET-MAD, 64 runs (169 atoms): 3,159 to 12,857 s each on 4 vCPUs (AMD EPYC, Intel Xeon).", "r²SCAN relaxation, 128 runs (169 atoms): 112 to 1,063 s each on 16 vCPUs (AMD EPYC, Intel Xeon).", "HSE06 single point, 4 runs (169 atoms): 953 to 1,256 s each on 16 vCPUs (AMD EPYC, Intel Xeon)."]}